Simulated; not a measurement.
{"formula": "BaRu6O12", "space_group": "P4/n", "property": "vacancy", "of": {"defect": "O vacancy", "site": ["O", "8g", 0.0543, 0.3965, 0.9168], "charge": 0}, "method": {"name": "r²SCAN supercell, relaxed in a fixed cell", "program": "dft", "known_error": "In 25 pure metals the vacancy's energy was 0.3 eV from the measured one on average and up to 1.1 eV off, and O's in twelve oxides 0.8 eV and up to 1.9; no alloy or metallic compound was checked, and of magnetic compounds only two oxides, whose O vacancies were 0.3 and 0.9 eV too high."}, "notes": ["It is in an antiferromagnetic supercell of 76 atoms that repeats every 9.5 Å.", "In the compound the chemical potential of O is at most its element's, and wherever it is lower, the vacancy costs less by as much.", "An element's sites are numbered in the order in which the structure lists them.", "The remaining notes are on the crystal's structure and ground state.", "Without a U, r²SCAN can turn an insulating oxide or halide with moments into a metal.", "r²SCAN can give a metal moments that are too large, or that the real one lacks, and can choose the wrong order."], "caution": "The crystal's structure or ground state is in some doubt; see the notes after the results.", "structure": {"origin_choice": 2, "cell": {"a": 9.883, "c": 9.452}, "sites": [["Ba", "2c", 0.25, 0.25, 0.1254], ["Ba", "2c", 0.25, 0.25, 0.7055], ["Ru", "8g", 0.0816, 0.6008, 0.9171], ["Ru", "8g", 0.08, 0.6053, 0.5829], ["Ru", "8g", 0.0817, 0.6037, 0.2502], ["O", "8g", 0.0515, 0.4006, 0.2487], ["O", "8g", 0.0517, 0.4008, 0.5843], ["O", "8g", 0.0543, 0.3965, 0.9168], ["O", "8g", 0.0892, 0.7947, 0.9163], ["O", "8g", 0.0906, 0.7969, 0.2503], ["O", "8g", 0.0927, 0.7975, 0.5832]], "relaxed_in": "r²SCAN", "starting_structure": "a calculated one from the Materials Project"}, "values": {"formation_energy_with_its_atom_put_in_its_element_eV": 3.17, "the_same_with_no_atom_moved_eV": 3.75, "element_as": "O₂ molecules", "change_of_net_moment_muB": 1.0}, "ground_state": {"method": "r²SCAN", "program": "dft", "energy_above_hull_meV_per_atom": 13, "magnetic_order": "antiferromagnetic"}, "notes_on_the_results": {"notes": ["Of the sites that DFT relaxed, the cheapest is O3.", "Relaxing moves the nearest atoms: 3 Ru by 0.13 Å inwards on average.", "A learned potential (PET-OMat) gave DFT its first guesses. It finds the crystal itself ready to distort, which may be its own error, so it didn't look for other minima, and one may be lower. Also relaxed: O1, 0.04 eV higher (its largest move is Ru's 0.21 Å); O2, 0.10 eV higher (its largest move is Ru's 0.19 Å); O5 from the undistorted crystal, 0.82 eV higher (its largest move is Ru's 0.38 Å and its shortest new contact is Ru–Ru at 2.92 Å); O4 from the undistorted crystal, 0.83 eV higher; O6, 0.84 eV higher; O5 from its first guess, 0.85 eV higher; O4 from its first guess, 0.94 eV higher. Part of that comparison is only on the relaxation's coarser k-points.", "The remaining notes are on the crystal's structure and ground state.", "The ground state leaves out spin–orbit coupling, which is strong on Ru, and can change or remove the moments, and with them the order and any gap."]}, "run_times": {"this_property": ["The learned potential PET-OMat, relaxations of a supercell with a vacancy (75 atoms, 6 defect positions): 82 s on 16 vCPUs (AMD EPYC).", "r²SCAN relaxation in a fixed cell, 10 runs (3×3×3 k-mesh, spin-polarised): from 4.0 min (76 atoms, 5 steps) to 11 min (75 atoms, 12 steps) on 16 vCPUs (AMD EPYC), summing to 77 min.", "r²SCAN single point, 8 runs (spin-polarised): from 62 s (76 atoms, 3×3×3 k-mesh) to 4.7 min (76 atoms, 144 k-points) on 16 vCPUs (AMD EPYC), summing to 24 min.", "r²SCAN single point, 3 runs (75 atoms, 144 k-points, spin-polarised): 7.7 to 8.1 min each on 32 vCPUs (AMD EPYC), summing to 23 min.", "Together these used 40 vCPU-hours.", "Its runs, timed or not, include those on the perfect crystal, but not any shared ones behind its element's energy."]}}